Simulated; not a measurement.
{"formula": "C8H12N6NiO2S2", "space_group": "P2_1/c", "property": "altermagnetism and spin splitting", "method": {"name": "r²SCAN+rVV10", "program": "dft", "known_error": "Its classing of a given order agreed with a second analysis for all 137 antiferromagnets in our tests, and r²SCAN overstated the largest splitting by 40% in the one metal that we set against photoemission (Yang et al., arXiv:2405.12575)."}, "notes": ["These values belong to the calculated collinear order, which may well not be the real one, and another order would have others.", "The remaining notes are on the crystal's structure and ground state.", "Without a U, the gap in r²SCAN+rVV10 of a compound with moments on an open d shell can be several times too narrow.", "r²SCAN+rVV10 can choose the wrong magnetic order, or give one to a crystal that really has none."], "caution": "Some of these results are doubtful; see the notes after them.", "structure": {"cell": {"a": 7.964, "b": 9.779, "c": 11.494, "beta": 128.73}, "sites": [["Ni", "2a", 0, 0, 0], ["C", "4e", 0.0851, 0.2026, 0.4499], ["C", "4e", 0.136, 0.0644, 0.3176], ["C", "4e", 0.2979, 0.1036, 0.7875], ["C", "4e", 0.372, 0.7347, 0.0018], ["O", "4e", 0.3081, 0.5185, 0.5633], ["N", "4e", 0.0197, 0.2028, 0.9724], ["N", "4e", 0.125, 0.0318, 0.2154], ["N", "4e", 0.1626, 0.092, 0.4383], ["H", "4e", 0.1979, 0.195, 0.7373], ["H", "4e", 0.201, 0.7127, 0.9363], ["H", "4e", 0.239, 0.0261, 0.7018], ["H", "4e", 0.3043, 0.065, 0.8794], ["H", "4e", 0.4085, 0.7193, 0.4335], ["H", "4e", 0.4644, 0.6413, 0.0557], ["S", "4e", 0.4373, 0.6478, 0.6449]], "relaxed_in": "r²SCAN+rVV10", "starting_structure": "a calculated one from the Materials Cloud three-dimensional crystals database, as copied in the data set Massive Atomic Diversity"}, "values": {"is_altermagnet": true, "largest_spin_moment_within_a_sphere_μB": 1.67, "wave_type": "d", "mean_splitting_in_the_top_1_eV_of_filled_states_eV": 0.019, "mean_splitting_in_the_bottom_1_eV_of_empty_states_eV": 0.0, "largest_splitting_in_those_filled_states_eV": 0.09, "is_clearly_below_other_sorts_of_order": false, "best_other_order_less_best_altermagnet_meV_per_magnetic_atom": 0.0}, "ground_state": {"method": "r²SCAN+rVV10", "program": "dft", "energy_above_hull_meV_per_atom": 319, "magnetic_order": "antiferromagnetic"}, "notes_on_the_results": {"notes": ["In the calculated order, spins are opposed in all of the Ni–Ni pairs at 7.55 Å and in all at 7.94 Å. The real crystal's pattern can be another.", "It is an altermagnet, of d-wave type. No translation or inversion takes one spin's atoms to the other's, but a twofold screw rotation does. So the two spins' bands are split, with a sign that changes across two surfaces through Γ. Of the orders that were searched, the best that isn't an altermagnet lies within 0.5 meV per Ni of it, which is too close to rank. That compares the best order of each sort on the structure and k-points of the search's rougher runs, and so leaves out what each gains by relaxing. An order that alternates from cell to cell is no altermagnet. For each of the 7 distinct ways to double the cell, the one that is most like this order was also run, with no atom moved from this order's own relaxed structure. The lowest of those, which alternates across the (100) planes, lies within 0.5 meV per Ni of it, which is too close to rank. The energy that is given for the best other order counts the lowest of the doubled cells too.", "The splittings leave out spin–orbit coupling, and are between each band and the same band of the other spin at its k-point. A mean splitting is over a mesh of 251 k-points that is skewed to keep off the planes where symmetry allows no splitting. The largest splitting found in the top 1 eV of the filled states is 0.090 eV, between −0.17 and −0.08 eV from the valence top, at a point near k = (0.21, 0.21, −0.27). Bands are paired in order of energy, which understates a splitting where they cross. Here k is in the reciprocal axes of the conventional cell.", "The remaining notes are on the crystal's structure and ground state.", "The spins lie 7.5 Å or more apart and hardly couple, so they would be paramagnetic at all but the lowest temperatures."]}, "run_times": {"this_property": ["r²SCAN+rVV10 single point with band energies (62 atoms, 60 k-points, bands at 125 k-points, spin-polarised): 2.2 min on 16 vCPUs (AMD EPYC).", "r²SCAN+rVV10 single point, 8 runs (spin-polarised): from 29 s (62 atoms, 32 k-points) to 82 s (124 atoms, 16 k-points) on 16 vCPUs, summing to 7.2 min.", "Together these used 2.5 vCPU-hours."]}}